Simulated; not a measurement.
{"formula": "Li2Cu2PuSe4", "space_group": "C2/m", "property": "Bader charges", "method": {"name": "r²SCAN, with Bader's analysis of the density", "program": "our DFT code", "known_error": "In our tests on over 100 crystals, our DFT code's and VASP's mean charges of an element differed by 0.01 e in the median, and by about 0.3 e at most, in perchlorates, where our DFT code's match a calculation with all the electrons."}, "notes": ["Sites are numbered by element in the order of the structure's list, and are given only where an element's atoms differ by 0.05 e or more.", "A Bader charge is not an oxidation state: in a salt it's usually smaller, and in an alloy it also counts how the atoms share the space.", "Our own script averages the atoms' charges, and gives any maximum of the density on a bond between two like atoms of a non-metal or metalloid to those atoms.", "Electrons between the atoms, as in an electride, count as an atom's unless the density has a maximum there.", "The values leave out spin–orbit coupling.", "The remaining notes are on the crystal's structure and ground state.", "A partly filled 5f shell has several states in r²SCAN, and a calculation can end in one that is up to 0.1 eV per atom above the lowest, with another gap and another ranking of the magnetic orders.", "r²SCAN puts the filled 5f levels of plutonium too high and the empty ones too low, which can close a gap.", "The ground state's two gaps alone don't show whether spin–orbit coupling has inverted the bands.", "r²SCAN can give a metal moments that are too large, or that the real one lacks, and can choose the wrong order."], "caution": "The crystal's structure or ground state is in some doubt; see the notes after the results.", "structure": {"cell": {"a": 14.534, "b": 3.915, "c": 7.684, "beta": 121.15}, "sites": [["Li", "4i", 0.1387, 0, 0.5492], ["Cu", "4i", 0.3173, 0, 0.0142], ["Pu", "2a", 0, 0, 0], ["Se", "4i", 0.2283, 0, 0.2182], ["Se", "4i", 0.4923, 0, 0.7264]], "relaxed_in": "r²SCAN", "starting_structure": "a calculated one from the Alexandria database"}, "values": {"mean_charges_e": {"Li": 0.91, "Cu": 0.35, "Pu": 1.73, "Se": -1.06}, "charges_of_unlike_sites_e": {"Se1": -1.04, "Se2": -1.09}, "mean_basin_volumes_Å3": {"Li": 4.4, "Cu": 13.9, "Pu": 19.4, "Se": 32.8}}, "ground_state": {"method": "r²SCAN", "program": "our DFT code", "energy_above_hull_meV_per_atom": 21, "magnetic_order": "antiferromagnetic"}, "notes_on_the_results": {"notes": ["The remaining notes are on the crystal's structure and ground state.", "The ground state's moments on plutonium are the spins alone, without the orbital moments that spin–orbit coupling brings. The real moments on plutonium, and their order, may be quite different, or they may vanish."]}, "run_times": {"this_property": ["Our DFT code, r²SCAN single point with Bader charges (18 atoms, 294 k-points, spin-polarised): 3.2 min on 16 vCPUs (Intel Xeon)."]}}